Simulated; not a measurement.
{"formula": "Fe2HfAl", "space_group": "Fm-3m", "property": "magnetic ground state among collinear orders", "method": {"name": "r²SCAN", "program": "dft", "known_error": "On metals of V to Ni other than oxides and halides in our tests, it told rightly whether a magnet has a net moment or is an antiferromagnet in 82 of 96, made strong magnets' net moments 14% too large on average, and gave moments to 13 of 22 that have no magnetic order. Its competing phases and elements may have used any of our builds. Put on one zero, their energies agreed within 0.13 meV per atom in nine of ten, but about one magnetic run in fifty ended in another state."}, "notes": ["The moments are spins alone, and a site's is that within a sphere whose radius is about 0.4 of its atom's shortest bond.", "The values with spin–orbit coupling rest on a further run, with no atom moved and the spins started along c. All the others leave it out.", "r²SCAN puts the magnetic metals Cr, Fe and Co too low in energy beside many of their compounds, so one that has been made can seem unstable, most of all where that element is among its competing phases.", "Plain r²SCAN's moments in the antiferromagnetic metals that we tested were about right where the measured ones are large, but 1 to 2 μB too high where those are about 2 μB or less. Plain r²SCAN also gives moments, small or large, to many metals that have no magnetic order."], "caution": "Some of these results are doubtful; see the notes after them.", "structure": {"cell": {"a": 6.128}, "sites": [["Fe", "8c", 0.25, 0.25, 0.25], ["Hf", "4a", 0, 0, 0], ["Al", "4b", 0.5, 0.5, 0.5]], "relaxed_in": "r²SCAN", "starting_structure": "a calculated one from the Alexandria database"}, "values": {"magnetic_order": "antiferromagnetic", "kind_of_order_is_decided_in_this_method": true, "net_moment_μB_per_formula_unit": 0.0, "site_moments_μB": {"Fe": [2.22, -2.22]}, "with_spin_orbit": {"sizes_of_spin_moments_μB": {"Fe": 2.21}}, "without_it_on_the_same_k_points": {"sizes_of_spin_moments_μB": {"Fe": 2.22}}, "list_of_orders": [{"order": "the ground state's order (spins opposed in 1/3 of the Fe–Fe pairs at 3.06 Å)", "energy_meV_per_magnetic_atom": -55}, {"order": "spins opposed in 2/3 of the Fe–Fe pairs at 3.06 Å", "energy_meV_per_magnetic_atom": -14.6}, {"order": "parallel spins", "energy_meV_per_magnetic_atom": 0}, {"order": "spins opposed in half of the Fe–Fe pairs at 3.06 Å", "energy_meV_per_magnetic_atom": 11.9}, {"order": "spins opposed in all of the Fe–Fe pairs at 3.06 Å (1.3 μB on Fe)", "energy_meV_per_magnetic_atom": 72}]}, "ground_state": {"method": "r²SCAN", "program": "dft", "energy_above_hull_meV_per_atom": 156}, "notes_on_the_results": {"notes": ["By their coarse meshes of k-points, the list's energies can be several meV off.", "Spins are opposed in 1/3 of the Fe–Fe pairs at 3.06 Å and in 2/3 at 4.33 Å. The spins form alternating (100) layers, 3.1 Å apart.", "This is the lowest state found from 19 collinear starts. The list's distances and energies, per Fe, are from rougher runs with fewer k-points, on one structure close to the final one. With the two compared states relaxed and with the full k-points, this state lies 46 meV per Fe below parallel spins. The list leaves out further states, from +36 up.", "In its magnetic order, a distortion strains the crystal by up to 1.9%, which is averaged out in the structure that is given."]}}